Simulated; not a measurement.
{"formula": "SrSc2In2", "space_group": "P4/mbm", "property": "magnetic ground state among collinear orders", "method": {"name": "r²SCAN", "program": "dft", "known_error": "On metals with no moment on V to Ni or in an f shell in our tests, it told rightly whether a magnet has a net moment or is an antiferromagnet in 4 of 7, gave moments to 7 of 18 that have no magnetic order, and made weak magnets' moments several times too large. Its competing phases and elements may have used any of our builds. Put on one zero, their energies agreed within 0.13 meV per atom in nine of ten, but about one magnetic run in fifty ended in another state."}, "notes": ["The moments are spins alone, and a site's is that within a sphere whose radius is about 0.4 of its atom's shortest bond.", "The polarisation is averaged over about 0.1 eV.", "r²SCAN can give a metal moments that are too large, or that the real one lacks, and can choose the wrong order."], "caution": "Some of these results are doubtful; see the notes after them.", "structure": {"cell": {"a": 8.957, "c": 3.263}, "sites": [["Sr", "2a", 0, 0, 0], ["Sc", "4g", 0.1195, 0.6195, 0], ["In", "4h", 0.3242, 0.8242, 0.5]], "relaxed_in": "r²SCAN", "starting_structure": "a calculated one from the Alexandria database"}, "values": {"magnetic_order": "ferromagnetic", "kind_of_order_is_decided_in_this_method": false, "net_moment_μB_per_formula_unit": 0.82, "magnetisation_T": 0.073, "site_moments_μB": {"Sc": 0.29}, "spin_polarisation_at_fermi_level_percent": 29, "list_of_orders": [{"order": "spins opposed in none of the Sc–Sc pairs at 3.03 Å, none at 3.26 Å, half at 5.05 Å and all at 7.14 Å", "energy_meV_per_magnetic_atom": -2.6}, {"order": "parallel spins", "energy_meV_per_magnetic_atom": 0}, {"order": "spins opposed in none of the Sc–Sc pairs at 3.03 Å, none at 3.26 Å, all at 5.05 Å and none at 7.14 Å", "energy_meV_per_magnetic_atom": 2.2}, {"order": "spins opposed in none of the Sc–Sc pairs at 3.03 Å, half at 3.26 Å, none at 5.05 Å and none at 7.14 Å", "energy_meV_per_magnetic_atom": 14.1}, {"order": "spins opposed in all of the Sc–Sc pairs at 3.03 Å, none at 3.26 Å, half at 5.05 Å and none at 7.14 Å (0.2 μB on Sc)", "energy_meV_per_magnetic_atom": 18.1}]}, "ground_state": {"method": "r²SCAN", "program": "dft", "energy_above_hull_meV_per_atom": 92}, "notes_on_the_results": {"notes": ["By their coarse meshes of k-points, the list's energies can be several meV off.", "The magnetic order is undecided, since the lowest states are too close to rank with confidence. One of them has opposed spins and no net moment, and the values are for another.", "This is the lowest state found from 13 collinear starts. The list's distances and energies, per Sc, are from rougher runs with fewer k-points, on the structure relaxed from parallel spins. With the two compared states relaxed and with the full k-points, the best other state lies 0.3 meV per Sc higher. The list leaves out further states, from +22 up."]}}